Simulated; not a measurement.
{"formula": "Zr5C4N", "space_group": "Immm", "property": "plasma frequency and Fermi velocity", "method": {"name": "r²SCAN", "program": "The DFT code and BoltzTraP2 26.3.1", "known_error": "In our tests on 28 metals, its plasma frequencies missed the measured ones by 13% in the median and were mostly too high, most of all in the magnets Fe and FeSn, at 1.7 and 2.6 times the measured."}, "notes": ["BoltzTraP2 interpolated the bands from 268 irreducible k-points. The sums over the Fermi surface are at 300 K, without spin–orbit coupling. The plasma frequency is Drude's, unscreened. All electrons are taken to have one mean free path λ, which isn't calculated. Correlations that make electrons heavier are left out."], "structure": {"cell": {"a": 3.317, "b": 4.683, "c": 16.587}, "sites": [["Zr", "2a", 0, 0, 0], ["Zr", "4i", 0, 0, 0.2], ["Zr", "4i", 0, 0, 0.3988], ["C", "4j", 0.5, 0, 0.0987], ["C", "4j", 0.5, 0, 0.302], ["N", "2d", 0.5, 0, 0.5]], "relaxed_in": "r²SCAN", "starting_structure": "a calculated one from the Alexandria database"}, "values": {"plasma_frequency_eV": 4.22, "rms_fermi_velocity_1e5_m_per_s": 7.31, "resistivity_times_mean_free_path_1e-16_ohm_m2": 21.0, "lowest_plasma_frequency_eV": 3.7, "highest_plasma_frequency_eV": 4.72, "resistivity_times_mean_free_path_along_best_axis_1e-16_ohm_m2": 17.6, "resistivity_times_mean_free_path_along_worst_axis_1e-16_ohm_m2": 26.0}, "ground_state": {"method": "r²SCAN", "program": "dft", "energy_above_hull_meV_per_atom": 0, "magnetic_order": "none"}, "notes_on_the_results": {"notes": ["The plasma frequency is 4.72 eV along b, 4.17 along a and 3.70 along c, with a root mean square of 4.22. On their own k-mesh, these sums have 0.16 states per eV and atom at the Fermi level.", "The resistivity times λ is 17.6 × 10⁻¹⁶ Ω m² along b, 21.0 along a and 26.0 along c, with a harmonic mean of 21.0."]}, "run_times": {"this_property": ["r²SCAN single point with band energies (10 atoms, 336 k-points, bands at 103 k-points): 14 s on 4 vCPUs (AMD EPYC).", "r²SCAN single point with band energies, 2 runs (10 atoms, 336 k-points): 11 s (bands at 268 k-points) and 11 s (bands at 320 k-points) on 16 vCPUs (AMD EPYC).", "BoltzTraP2, band interpolation and Boltzmann transport, 2 runs (10 atoms, 5 bands): 7 s (268 irreducible k-points) and 8 s (103 irreducible k-points) on 4 vCPUs (AMD EPYC).", "Together these used 7.8 vCPU-minutes."]}}